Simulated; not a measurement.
{"formula": "Ca3Mo2Si3O12", "space_group": "Ia-3d", "property": "band gap", "method": {"name": "HSE06, without phonons or spin–orbit coupling", "program": "dft", "known_error": "In our one test on a magnet of a 4d or 5d metal HSE06's gap was about 2 eV wider than the measured one, and in 44 magnetic insulators of 3d metals it missed by 0.7 eV on average."}, "notes": ["Excitations within a partly filled d shell can absorb light far below this gap.", "An atomic sphere holds only a third to three quarters of a 4d or 5d ion's spin.", "The remaining notes are on the crystal's structure and ground state.", "The gap in r²SCAN+U may be too narrow, but a U on Mo or W can also open a gap in a crystal that is really a metal.", "r²SCAN+U can choose the wrong magnetic order, or give one to a crystal that really has none."], "caution": "Some of these results are doubtful; see the notes after them.", "structure": {"cell": {"a": 12.285}, "sites": [["Ca", "24c", 0.125, 0, 0.25], ["Mo", "16a", 0, 0, 0], ["Si", "24d", 0.375, 0, 0.25], ["O", "96h", 0.0409, 0.0518, 0.6599]], "relaxed_in": "r²SCAN+U (U = 2.7 eV on Mo)", "starting_structure": "a calculated one from the Alexandria database"}, "values": {"band_gap_eV": 3.4, "gap_type": "indirect", "valence_top_at": "H", "conduction_bottom_at": "Γ", "least_direct_gap_eV": 3.44, "least_direct_gap_at": "Γ", "sizes_of_the_largest_moments_within_atomic_spheres_μB": {"Mo": 1.75}}, "ground_state": {"method": "r²SCAN+U", "program": "dft", "energy_above_hull_meV_per_atom": 0, "band_gap_eV": 3.52, "magnetic_order": "antiferromagnetic"}, "notes_on_the_results": {"notes": ["HSE06 can hold up moments and open a false gap in a compound of a 4d or 5d metal that is really a metal, as many ruthenates and molybdates are."]}, "run_times": {"this_property": ["HSE06 single point, 2 runs (80 atoms, 2×2×2 k-mesh, spin-polarised): 5.3 to 8.4 min each on 32 vCPUs.", "PBEsol+U single point (80 atoms, 2×2×2 k-mesh, spin-polarised): 47 s on 4 vCPUs (AMD EPYC).", "Together these used 7.4 vCPU-hours."]}}